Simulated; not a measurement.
{"formula": "AgFeF4", "space_group": "Cmcm", "property": "phonon spectrum", "method": {"name": "harmonic phonons by finite displacements in r²SCAN+U", "program": "Our DFT code for the forces and phonopy 4.13 for the interpolation, with our own scripts for the force constants and sums", "known_error": "In our tests of r²SCAN, 11 of 136 crystals with a measured structure had an imaginary mode, and in 7 crystals whose lowest mode was at 20i to 73i cm⁻¹, VASP's lay within 9 cm⁻¹ of it."}, "notes": ["The force constants are from frozen waves at 8 distinct wavevectors, on a superlattice that is at least 7 Å across.", "Its magnetic state has less symmetry than its space group, as has any distortion that comes with it, which can split modes, and where it makes two kinds of one named point, the softer is listed.", "The LO–TO splitting is from Born charges and ε∞ found by perturbation theory in our DFT code with PBEsol+U, on the crystal as relaxed in PBEsol+U, with a U of 3.5 eV on Fe, so the longitudinal modes and the highest frequency are less sure than the rest.", "The optical frequencies at Γ are without the shift of the longitudinal modes.", "The zone's boundary is listed only where a wave doubles the cell.", "The dispersion's lines are in the reciprocal axes of the conventional cell, and run from Γ up to the wave that doubles the primitive cell. A point with * is interpolated, which is least sure for the lowest branches, and can make a real mode imaginary. At ζ = 0 the longitudinal modes have their shift for that direction. On a superlattice under 10 Å across, a low mode with * can be off by half or more, as one was in our test of HfVGe. The moments make some equivalent directions unlike. Each line is only one of those, and its indices don't say which.", "A negative frequency is an imaginary one.", "Wavevectors q are in the reciprocal axes of the conventional cell. After ≡ comes the shortest equivalent one.", "The remaining notes are on the crystal's structure and ground state.", "In our tests on five chlorides and bromides, the gap in r²SCAN with a U was up to 1.5 eV too narrow. We have tested no fluoride, whose gap may be several eV too narrow.", "r²SCAN+U can choose the wrong magnetic order, or give one to a crystal that really has none."], "caution": "Some of these results are doubtful; see the notes after them.", "values": {"has_imaginary_modes": true, "most_imaginary_frequency_cm-1": -64, "most_imaginary_at": "q = (1/2, 1/2, 0)", "highest_frequency_cm-1": 606, "optical_frequencies_at_gamma_cm-1": [68, 71, 74, 76, 80, 80, 86, 92, 141, 144, 164, 168, 172, 176, 178, 190, 190, 194, 209, 227, 228, 237, 272, 291, 386, 412, 479, 479, 495, 512, 513, 516, 554], "highest_longitudinal_frequency_at_gamma_cm-1": 602, "frequencies_at_zone_boundary_cm-1": {"q = (1/2, 1/2, 0)": [-64, 26, 54, 60, 66, 76, 79, 91, 93, 98, 128, 148, 162, 163, 166, 169, 181, 206, 212, 244, 246, 256, 262, 274, 304, 353, 367, 382, 390, 416, 438, 482, 495, 518, 579, 606], "q = (1, 0, 0) ≡ (0, 1, 0)": [14, 40, 58, 59, 63, 73, 84, 91, 93, 95, 107, 141, 141, 160, 166, 168, 172, 176, 188, 190, 192, 203, 226, 228, 233, 281, 314, 383, 389, 478, 489, 513, 516, 518, 553, 599], "q = (0, 0, 1/2)": [38, 38, 40, 40, 72, 72, 87, 87, 89, 89, 115, 115, 159, 159, 178, 178, 184, 184, 193, 193, 218, 218, 223, 223, 278, 278, 320, 320, 442, 442, 507, 507, 514, 514, 572, 572], "q = (1/2, 1/2, 1/2)": [40, 40, 59, 59, 71, 71, 86, 86, 92, 92, 125, 125, 148, 148, 190, 190, 212, 212, 234, 234, 254, 254, 273, 273, 305, 305, 367, 367, 404, 404, 459, 459, 505, 505, 602, 602], "q = (1, 0, 1/2) ≡ (0, 1, 1/2)": [46, 46, 53, 53, 67, 67, 91, 91, 100, 100, 118, 118, 161, 161, 163, 163, 175, 175, 184, 184, 218, 218, 225, 225, 279, 279, 318, 318, 414, 414, 514, 514, 552, 552, 558, 558]}, "dispersion_cm-1": {"(ζ, 0, 0)": {"ζ = 0": [0, 0, 0, 68, 71, 74, 76, 80, 82, 86, 92, 141, 144, 164, 168, 172, 176, 178, 190, 190, 194, 227, 228, 237, 272, 283, 291, 386, 412, 479, 479, 495, 512, 513, 554, 602], "ζ = 1/2*": [-64, 14, 46, 63, 70, 71, 78, 93, 98, 99, 134, 151, 155, 157, 169, 169, 183, 205, 224, 227, 246, 256, 262, 285, 297, 353, 370, 378, 390, 420, 438, 482, 495, 516, 579, 605], "ζ = 1": [14, 40, 58, 59, 63, 73, 84, 91, 93, 95, 107, 141, 141, 160, 166, 168, 172, 176, 188, 190, 192, 203, 226, 228, 233, 281, 314, 383, 389, 478, 489, 513, 516, 518, 553, 599]}, "(0, ζ, 0)": {"ζ = 0": [0, 0, 0, 68, 71, 74, 76, 80, 80, 86, 120, 141, 144, 164, 168, 172, 176, 178, 190, 190, 196, 209, 227, 228, 242, 277, 291, 400, 412, 479, 479, 495, 512, 516, 554, 586], "ζ = 1/2*": [15, 28, 51, 62, 66, 69, 78, 83, 83, 96, 113, 141, 142, 163, 169, 170, 172, 176, 190, 191, 192, 207, 226, 231, 234, 279, 303, 392, 398, 479, 488, 505, 513, 516, 554, 592], "ζ = 1": [14, 40, 58, 59, 63, 73, 84, 91, 93, 95, 107, 141, 141, 160, 166, 168, 172, 176, 188, 190, 192, 203, 226, 228, 233, 281, 314, 383, 389, 478, 489, 513, 516, 518, 553, 599]}, "(0, 0, ζ)": {"ζ = 0": [0, 0, 0, 68, 71, 74, 79, 80, 84, 86, 92, 141, 147, 164, 168, 172, 176, 178, 190, 194, 209, 222, 227, 237, 268, 272, 291, 386, 412, 479, 490, 512, 513, 516, 554, 570], "ζ = 1/4*": [16, 22, 51, 56, 62, 82, 83, 83, 84, 91, 96, 130, 153, 162, 165, 170, 180, 187, 193, 195, 211, 222, 224, 232, 273, 279, 291, 361, 424, 463, 499, 512, 513, 516, 562, 573], "ζ = 1/2": [38, 38, 40, 40, 72, 72, 87, 87, 89, 89, 115, 115, 159, 159, 178, 178, 184, 184, 193, 193, 218, 218, 223, 223, 278, 278, 320, 320, 442, 442, 507, 507, 514, 514, 572, 572]}}, "density_of_states": {"bin_width_cm-1": 40, "percent_of_modes": [3, 14, 11, 9, 12, 10, 8, 5, 3, 3, 4, 3, 6, 2, 4, 1], "percent_imaginary": 0.5}, "mean_frequency_cm-1": null, "zero_point_energy_meV_per_atom": null, "vibrational_entropy_J_per_K_mol_atoms": null, "isochoric_heat_capacity_J_per_K_mol_atoms": null}, "structure": {"cell": {"a": 3.886, "b": 11.3, "c": 7.513}, "sites": [["Ag", "4c", 0, 0.2771, 0.25], ["Fe", "4a", 0, 0, 0], ["F", "4b", 0, 0.5, 0], ["F", "4c", 0, 0.0492, 0.25], ["F", "8f", 0, 0.1624, 0.5636]], "relaxed_in": "r²SCAN+U (U = 2.5 eV on Fe)", "starting_structure": "a calculated one, made by putting other elements into a structure from the Materials Project or the Crystallography Open Database and relaxing it with the learned potential PET-OMat"}, "ground_state": {"method": "r²SCAN+U", "program": "our DFT code", "energy_above_hull_meV_per_atom": 11, "magnetic_order": "antiferromagnetic"}, "notes_on_the_results": {"notes": ["There are imaginary modes at 2 of the 8 wavevectors that were calculated. The lowest calculated mode is 64i cm⁻¹ at q = (1/2, 1/2, 0). It has 100% of its kinetic energy on F. F moves furthest. So the crystal would distort at 0 K, unless zero-point motion prevents it. Heat can make such a structure stable, which harmonic phonons can't show.", "The sums over the modes don't count as values, since they need every mode to be real. With every imaginary mode, which is 0.5% of all, taken as a real one of the same size, the sums over the zone give a mean frequency of 241 cm⁻¹, a zero-point energy of 44.8 meV per atom, and at 298 K an entropy of 29.7 and a heat capacity of 21.6 J/(K·mol of atoms).", "The forces are those of its calculated antiferromagnetic order at 0 K."]}, "run_times": {"this_property": ["Our DFT code, r²SCAN+U single point, 97 runs (spin-polarised): from 29 s (24 atoms, 80 k-points) to 92 s (48 atoms, 40 k-points) on 16 vCPUs (AMD EPYC), summing to 97 min.", "Our DFT code, PBEsol+U single point (24 atoms, 24 k-points, spin-polarised): 17 s on 4 vCPUs (AMD EPYC).", "Our DFT code, PBEsol+U relaxation, 2 runs (24 atoms, spin-polarised): 15 s (24 k-points, 7 steps) and 19 s (120 k-points, 2 steps) on 16 vCPUs (AMD EPYC).", "Our DFT code, PBEsol+U single point with band energies, 2 runs (24 atoms, 120 k-points, spin-polarised): 21 s (bands at 26 k-points) and 29 s (bands at 75 k-points) on 16 vCPUs (AMD EPYC).", "Our DFT code, PBEsol+U DFPT permittivity and Born charges with their ground state (24 atoms, 72 k-points, further k-points of its own for the field's response, spin-polarised): 94 s on 16 vCPUs (AMD EPYC).", "phonopy, phonon spectrum and thermal properties from given force constants (12 atoms): 5 s on 4 vCPUs (AMD EPYC).", "phonopy, phonon density of states from given force constants (12 atoms): 3 s on 4 vCPUs (AMD EPYC).", "phonopy, phonon dispersion from given force constants (12 atoms): 2 s on 4 vCPUs (AMD EPYC).", "Together these used 27 vCPU-hours."]}}